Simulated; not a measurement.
{"property": "hyperfine couplings of a paramagnetic defect, as ESR and ENDOR would see them", "host": "hafnon, HfSiO₄", "formula": "HfSiO4", "defect": "F on a site of O", "symbol": "F_O", "charge": 0, "spin_S": "1/2", "method": "Every coupling is calculated by DFT, and not measured, in the plane-wave PAW program VASP 6.6.1 (a patched build), with the tensors as in Szász, Hornos, Marsman and Gali (Phys. Rev. B 88, 075202). Each is under its method's name: the screened hybrid HSE06; DD-PBE0, an unscreened hybrid with a share of 1/ε∞ = 0.269 of exact exchange (with ε∞ from r²SCAN in our DFT code); the meta-GGA r²SCAN; or the GGA PBEsol. With less exact exchange a trapped carrier tends to spread further. The cell has 180 sites, on r²SCAN's lattice from our DFT code, with the Γ point alone, a cutoff of 400 eV and the PAW files F, Hf_sv, O and Si_GW. The starting structure and the spin came from an earlier search over sites, shapes and spins, in r²SCAN and HSE06 in our DFT code. HSE06 relaxed it at that spin, aiming at forces under 0.05 eV/Å. Each method was then made self-consistent at that one structure and spin, from HSE06's orbitals. The contact term includes VASP's perturbative term for the core's polarisation at F and O, which VASP finds with a GGA's potential in every method. It leaves out the frozen core's polarisation at Hf and Si. No quadrupole coupling is given for Hf, as the field gradient there depends too much on the PAW file or on spin–orbit coupling. The calculation is scalar-relativistic, with no spin–orbit coupling, and so has no g shift and no orbital term. It has no vibrations either. Nuclear spins, moments and abundances are from EasySpin's table, after Stone (IAEA INDC(NDS)-0658 and 0650).", "lab_check": "For nuclei other than transition-metal guests' own, the method passed its check against 73 measured couplings of 45 centres: HSE06's median error in a coupling's size was 7%, with 65 within 30%. DD-PBE0's was 7%, r²SCAN's 10% and PBEsol's 19%. HSE06's median error in 16 measured quadrupole couplings' sizes was 8%, and 58 of 71 centres had the point group of their source's model. Signs weren't checked, and many of the measured values were read from abstracts or from others' tables. Another 8 measured centres have no finished calculation.", "known_error": "In tests in HSE06 on a few centres, the largest coupling of the atom with the most spin changed by up to 7% in a cell twice as large (5 centres, in SiC, AlN, Si₃N₄ and HfO₂), by up to 3% with a higher cutoff and finer grids (9 centres), and by under 1% when relaxed further (10). In the first two of those tests, weaker couplings changed by up to 11% and 6%. All of those were at the Γ point. For five more centres in smaller cells of InGaZnO₄, In₂O₃ and ZnO, three of them at a mean-value point, the higher cutoff and finer grids changed none by over 4%. In narrower gaps the spin reaches further, and the errors are larger: for Se⁺ in Si, in PBEsol, 512 sites on a mesh changed the nearest Si's coupling by about 20%, and a weaker one by over a factor of two. Each PAW file was tested on a few small radicals or free ions, against all-electron X2C in PySCF in the same functional, with the coupling's operator by our own code. Each isotope below has VASP's error in a for the worst test with s-like spin, and for the worst with pure p or d spin, whose a comes from polarisation alone, where there was such a test. Those errors are percentages of the all-electron HSE06 value, and a positive one lies on the side away from zero. With p or d spin, much of r²SCAN's and PBEsol's difference from HSE06 in a is this error in the core's treatment, so b and the atoms' spins compare the functionals more fairly. The field gradients weren't tested in that way. Quadrupole couplings of B, Zn, Ga, Ge and In may be somewhat off. Searching 61 defects again, with three times the random moves, found a lower state at 7 of their 183 stable charges (4%).", "definitions": "Couplings are for H = S·A·I, with the state's whole spin S, and include the sign of the isotope's magnetic moment. The isotropic part a is the contact term. The axial part b is half of the dipolar principal value of largest size, so an axial tensor has a + 2b along its axis and a − b across it. At g = 2, 28.0 MHz splits a line by 1 mT. Vzz is the electric field gradient's principal value of largest size, and η is |Vxx − Vyy|/|Vzz|. In the methods other than HSE06, b and Vzz are from the principal values whose axes lie nearest to HSE06's. An atom's spin is the net spin, in electrons, of all the space that is nearer to it than to any other atom, so a vacancy's is shared among its neighbours. The parts by angular momentum are those within its PAW sphere, which misses much of a diffuse orbital and can take in some of a neighbour's. Places are in Å from the defect's middle. They and the axes are in the Cartesian frame of the primitive cell below. A small v is a vacancy.", "notes": ["In the search this charge was never the lowest, at any Fermi level in the gap, so it would be seen only out of equilibrium, as after light or irradiation."], "structure_in_HSE06": {"in_words": "One F lies on a 3-fold site of O, with 2 Hf at 2.09 to 2.24 Å, 2 O at 2.39 to 2.47 Å and 1 Si at 2.56 Å. Of the host's other atoms, these have drawn together: Si–Si from 3.61 to 2.66 Å.", "atoms_as_element_x_y_z_spin": ["F 0.00 0.00 0.00 0.00", "Hf 0.00 2.06 0.35 0.00", "Hf 0.00 -1.27 1.85 0.01", "O -0.01 0.82 2.25 0.00", "O 0.00 -2.47 0.04 0.06", "Si 0.00 -2.06 -1.52 0.45", "O 2.06 -1.25 1.42 0.00", "O -2.07 -1.24 1.42 0.00", "O 1.21 2.01 -1.56 0.00", "O -1.21 2.00 -1.55 0.00", "O 1.22 -1.31 -2.28 0.05", "O -1.23 -1.31 -2.28 0.05"]}, "spin_on_all_atoms_by_element": {"HSE06": {"F": 0.0, "Hf": 0.04, "O": 0.41, "Si": 0.55}, "DD-PBE0": {"F": 0.0, "Hf": 0.04, "O": 0.41, "Si": 0.55}, "r²SCAN": {"F": 0.0, "Hf": 0.05, "O": 0.41, "Si": 0.54}, "PBEsol": {"F": 0.0, "Hf": 0.06, "O": 0.43, "Si": 0.51}}, "isotopes": {"¹⁹F": {"I": "1/2", "γ/2π_MHz/T": 40.078, "natural_abundance_percent": 100.0, "tests_on_radicals": {"with s-like spin": {"all_electron_a_in_HSE06_MHz": 999, "VASP's_error_percent": {"HSE06": -1, "r²SCAN": 7, "PBEsol": 0}}, "with pure p spin": {"all_electron_a_in_HSE06_MHz": 153, "VASP's_error_percent": {"HSE06": 32, "r²SCAN": 205, "PBEsol": 59}}, "VASP's_error_in_b_in_HSE06_percent": 1}}, "²⁹Si": {"I": "1/2", "γ/2π_MHz/T": -8.465, "natural_abundance_percent": 4.6832, "tests_on_radicals": {"with s-like spin": {"all_electron_a_in_HSE06_MHz": -416, "VASP's_error_percent": {"HSE06": 1, "r²SCAN": -5, "PBEsol": 2}}, "with pure p spin": {"all_electron_a_in_HSE06_MHz": -145, "VASP's_error_percent": {"HSE06": 3, "r²SCAN": -15, "PBEsol": 8}}, "VASP's_error_in_b_in_HSE06_percent": -1}}, "¹⁷O": {"I": "5/2", "γ/2π_MHz/T": -5.774, "Q_barn": -0.0256, "natural_abundance_percent": 0.038, "tests_on_radicals": {"with s-like spin": {"all_electron_a_in_HSE06_MHz": -275, "VASP's_error_percent": {"HSE06": 3, "r²SCAN": 15, "PBEsol": 6}}, "with pure p spin": {"all_electron_a_in_HSE06_MHz": -58.8, "VASP's_error_percent": {"HSE06": 5, "r²SCAN": 69, "PBEsol": 19}}, "VASP's_error_in_b_in_HSE06_percent": 2}}, "¹⁷⁷Hf": {"I": "7/2", "γ/2π_MHz/T": 1.728, "Q_barn": 3.37, "natural_abundance_percent": 18.6, "tests_on_radicals": {"with pure d spin": "none", "with s-like spin": {"all_electron_a_in_HSE06_MHz": 511, "VASP's_error_percent": {"HSE06": 10, "r²SCAN": 10, "PBEsol": 12}}, "VASP's_error_in_b_in_HSE06_percent": -7}}}, "about_the_shells": "No symmetry was imposed on the runs. The approximate point group has those of the crystal's operations that keep the nearby atoms within 0.07 Å (0.2 Å in a flexible network, if its bonds match), and the main spins and their couplings within 15%, in HSE06 or on a mesh if one was run. Spins and tensors are averaged over it, since the supercell and its k-point often have less symmetry than the defect. Where they split like nuclei by more than that, the group found is too low. A shell is the nuclei of one element that lie about as far from the defect's middle and whose principal values match within about 5% of the largest, by symmetry or by chance. Its values are their mean, and its place, neighbours and axis are those of one of them. Only the defect's own atoms, those with the most spin and the most strongly coupled are given, and none that lies nearly as close to the defect's image in the next cell. The values are for one frozen structure, whose spin can be gathered on fewer atoms than ESR finds. A real centre that hops or tunnels between like distortions shows their average, and one on another of the host's sites may differ.", "approximate_point_group": "Cs", "shells": [{"nucleus": "¹⁹F", "count": 1, "role": "the defect's own", "place_Å": "0.00 0.00 0.00", "from_the_nearest_atom_with_the_most_spin_Å": 2.56, "neighbours": "2 Hf at 2.09 to 2.24 Å and 1 O at 2.39 Å", "spin_on_each_atom": {"HSE06": 0.0, "DD-PBE0": 0.0, "r²SCAN": 0.0, "PBEsol": 0.0}, "isotropic_a_MHz": {"HSE06": -1.25, "DD-PBE0": -1.24, "r²SCAN": -1.73, "PBEsol": -0.95}, "core's_part_of_a_in_HSE06_MHz": -0.1, "axial_b_MHz": {"HSE06": 1.59, "DD-PBE0": 1.58, "r²SCAN": 1.51, "PBEsol": 1.73}, "principal_values_in_HSE06_MHz": [-3.02, -2.66, 1.93], "axis_of_b_in_HSE06": "0.00 0.77 0.64"}, {"nucleus": "²⁹Si", "count": 1, "role": "the one with the most spin in HSE06", "place_Å": "0.00 -2.06 -1.52", "neighbours": "3 O at 1.61 to 1.62 Å and 1 Si at 2.66 Å", "spin_on_each_atom": {"HSE06": 0.448, "DD-PBE0": 0.45, "r²SCAN": 0.445, "PBEsol": 0.412}, "spin_in_its_sphere_in_HSE06": {"s": 0.087, "p": 0.135, "d": 0.033}, "isotropic_a_MHz": {"HSE06": -802, "DD-PBE0": -804, "r²SCAN": -808, "PBEsol": -770}, "axial_b_MHz": {"HSE06": -49.2, "DD-PBE0": -49.6, "r²SCAN": -48.6, "PBEsol": -43.9}, "principal_values_in_HSE06_MHz": [-900, -753, -752], "axis_of_b_in_HSE06": "0.00 0.93 0.37"}, {"nucleus": "¹⁷O", "count": 1, "place_Å": "0.00 -3.34 -3.83", "from_the_nearest_atom_with_the_most_spin_Å": 2.65, "neighbours": "1 Si at 1.65 Å and 2 Hf at 2.15 to 2.18 Å", "spin_on_each_atom": {"HSE06": 0.079, "DD-PBE0": 0.08, "r²SCAN": 0.079, "PBEsol": 0.079}, "spin_in_its_sphere_in_HSE06": {"s": 0.008, "p": 0.047}, "isotropic_a_MHz": {"HSE06": -68.3, "DD-PBE0": -68.6, "r²SCAN": -72.0, "PBEsol": -64.9}, "core's_part_of_a_in_HSE06_MHz": 7.44, "axial_b_MHz": {"HSE06": -10.6, "DD-PBE0": -10.7, "r²SCAN": -10.8, "PBEsol": -10.1}, "principal_values_in_HSE06_MHz": [-89.5, -57.6, -57.6], "axis_of_b_in_HSE06": "0.00 0.15 0.99", "quadrupole_coupling_eQVzz/h_MHz": {"HSE06": -2.72, "DD-PBE0": -2.72, "r²SCAN": -2.56, "PBEsol": -2.45}, "η_in_HSE06": 0.97}, {"nucleus": "¹⁷O", "count": 1, "place_Å": "0.00 -2.47 0.04", "from_the_nearest_atom_with_the_most_spin_Å": 1.61, "neighbours": "1 Si at 1.61 Å and 2 Hf at 2.17 Å", "spin_on_each_atom": {"HSE06": 0.058, "DD-PBE0": 0.059, "r²SCAN": 0.057, "PBEsol": 0.058}, "spin_in_its_sphere_in_HSE06": {"s": 0.007, "p": 0.038}, "isotropic_a_MHz": {"HSE06": -66.5, "DD-PBE0": -66.6, "r²SCAN": -68.0, "PBEsol": -66.2}, "core's_part_of_a_in_HSE06_MHz": 5.89, "axial_b_MHz": {"HSE06": -9.28, "DD-PBE0": -9.34, "r²SCAN": -9.18, "PBEsol": -8.66}, "principal_values_in_HSE06_MHz": [-85.1, -57.9, -56.6], "axis_of_b_in_HSE06": "0.00 0.28 0.96", "quadrupole_coupling_eQVzz/h_MHz": {"HSE06": 2.73, "DD-PBE0": 2.71, "r²SCAN": 2.49, "PBEsol": 2.51}, "η_in_HSE06": 0.94}, {"nucleus": "¹⁷O", "count": 2, "place_Å": "-1.23 -4.63 -1.55", "from_the_nearest_atom_with_the_most_spin_Å": 2.85, "neighbours": "1 Si at 1.64 Å and 2 Hf at 2.10 to 2.29 Å", "spin_on_each_atom": {"HSE06": 0.075, "DD-PBE0": 0.075, "r²SCAN": 0.074, "PBEsol": 0.076}, "spin_in_its_sphere_in_HSE06": {"s": 0.005, "p": 0.047}, "isotropic_a_MHz": {"HSE06": -47.0, "DD-PBE0": -47.3, "r²SCAN": -50.2, "PBEsol": -44.0}, "core's_part_of_a_in_HSE06_MHz": 7.77, "axial_b_MHz": {"HSE06": -10.3, "DD-PBE0": -10.4, "r²SCAN": -10.5, "PBEsol": -9.87}, "principal_values_in_HSE06_MHz": [-67.6, -36.7, -36.6], "axis_of_b_in_HSE06": "0.42 0.90 -0.11", "quadrupole_coupling_eQVzz/h_MHz": {"HSE06": -2.75, "DD-PBE0": -2.76, "r²SCAN": -2.57, "PBEsol": -2.43}, "η_in_HSE06": 0.93}, {"nucleus": "¹⁷O", "count": 2, "place_Å": "-1.23 -1.31 -2.28", "from_the_nearest_atom_with_the_most_spin_Å": 1.62, "neighbours": "1 Si at 1.62 Å and 2 Hf at 2.10 to 2.30 Å", "spin_on_each_atom": {"HSE06": 0.052, "DD-PBE0": 0.052, "r²SCAN": 0.051, "PBEsol": 0.052}, "spin_in_its_sphere_in_HSE06": {"s": 0.004, "p": 0.037}, "isotropic_a_MHz": {"HSE06": -38.8, "DD-PBE0": -39.0, "r²SCAN": -40.7, "PBEsol": -37.8}, "core's_part_of_a_in_HSE06_MHz": 6.11, "axial_b_MHz": {"HSE06": -8.44, "DD-PBE0": -8.48, "r²SCAN": -8.36, "PBEsol": -7.9}, "principal_values_in_HSE06_MHz": [-55.7, -30.6, -30.2], "axis_of_b_in_HSE06": "-0.37 0.91 -0.15", "quadrupole_coupling_eQVzz/h_MHz": {"HSE06": 2.93, "DD-PBE0": 2.94, "r²SCAN": 2.73, "PBEsol": 2.67}, "η_in_HSE06": 0.91}, {"nucleus": "¹⁷⁷Hf", "count": 1, "place_Å": "-0.01 -4.56 -5.64", "from_the_nearest_atom_with_the_most_spin_Å": 4.82, "neighbours": "8 O at 2.11 to 2.26 Å", "spin_on_each_atom": {"HSE06": 0.012, "DD-PBE0": 0.011, "r²SCAN": 0.013, "PBEsol": 0.015}, "spin_in_its_sphere_in_HSE06": {"s": 0.001, "p": 0.001, "d": 0.011}, "isotropic_a_MHz": {"HSE06": 18.2, "DD-PBE0": 18.1, "r²SCAN": 18.0, "PBEsol": 20.4}, "axial_b_MHz": {"HSE06": 1.22, "DD-PBE0": 1.22, "r²SCAN": 1.14, "PBEsol": 1.39}, "principal_values_in_HSE06_MHz": [20.6, 17.0, 16.8], "axis_of_b_in_HSE06": "0.00 0.59 0.81"}, {"nucleus": "²⁹Si", "count": 1, "place_Å": "0.00 -4.47 -2.63", "from_the_nearest_atom_with_the_most_spin_Å": 2.66, "neighbours": "4 O at 1.64 to 1.66 Å and 1 Si at 2.66 Å", "spin_on_each_atom": {"HSE06": 0.098, "DD-PBE0": 0.098, "r²SCAN": 0.095, "PBEsol": 0.094}, "spin_in_its_sphere_in_HSE06": {"p": 0.012, "d": 0.016}, "isotropic_a_MHz": {"HSE06": 0.15, "DD-PBE0": 1.04, "r²SCAN": -0.2, "PBEsol": -13.5}, "axial_b_MHz": {"HSE06": -7.31, "DD-PBE0": -7.32, "r²SCAN": -7.22, "PBEsol": -7.16}, "principal_values_in_HSE06_MHz": [-14.5, 7.55, 7.36], "axis_of_b_in_HSE06": "0.00 0.87 0.49"}], "agreement_between_methods": {"about": "Each is against HSE06. The overlap is 1 − Σ|s − s′|/Σ(|s| + |s′|) over all atoms, and is 1 where their spins are the same. The counts and the mean are over the shells above that have a principal value of 5 MHz or more in HSE06, and the mean is of the changes' sizes, in the principal value whose axis lies nearest to that of HSE06's largest. DD-PBE0 has nearly HSE06's share of exact exchange in this host, so their agreement is little test.", "DD-PBE0": {"overlap_of_the_atoms'_spins": 1.0, "shells_with_the_same_sign_of_a": "7 of 7", "same_strongest_shell": true, "mean_change_in_the_largest_principal_value_percent": 1}, "r²SCAN": {"overlap_of_the_atoms'_spins": 0.99, "shells_with_the_same_sign_of_a": "6 of 7", "same_strongest_shell": true, "mean_change_in_the_largest_principal_value_percent": 3}, "PBEsol": {"overlap_of_the_atoms'_spins": 0.96, "shells_with_the_same_sign_of_a": "6 of 7", "same_strongest_shell": true, "mean_change_in_the_largest_principal_value_percent": 18}}, "host_crystal": {"space_group": "I4_1/amd", "primitive_cell_Å": ["3.2906 3.2906 2.9854", "-3.2906 -3.2906 2.9854", "3.2906 -3.2906 -2.9854"], "supercell_matrix": [[3, 1, 1], [-1, 0, 2], [-2, -3, -2]], "nearest_image_Å": 13.7}, "run_times": ["a rough start in PBEsol or PBEsol+U, an HSE06 relaxation, and the couplings in HSE06 and then in the three other methods, in VASP (180 atoms): 9,076 s on 16 vCPUs (AMD EPYC)."]}